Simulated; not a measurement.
{"formula": "TiNbIn2", "space_group": "P4/mmm", "property": "magnetic moments under pressure", "method": {"name": "r²SCAN, from cells of slightly less and more volume with the shape and atoms relaxed, at 0 K", "program": "dft", "known_error": "In our tests of r²SCAN on three strongly magnetic metals, the net moment's fall with pressure was within 12% of the measured one in two of them, but three times too small in YFe₂, and in 29 crystals whose d ln m/d ln V was 1 or more, another meta-GGA found no magnetic order in half, and typically differed by a factor of two in the rest."}, "caution": "The crystal's structure or ground state is in some doubt; see the notes after the results.", "structure": {"cell": {"a": 4.175, "c": 4.402}, "sites": [["Ti", "1a", 0, 0, 0], ["Nb", "1c", 0.5, 0.5, 0], ["In", "2e", 0, 0.5, 0.5]], "relaxed_in": "r²SCAN", "starting_structure": "a calculated one from the Alexandria database"}, "values": {"log_moment_slope_with_log_volume": 12.1, "hydrostatic_bulk_modulus_GPa": 110}, "ground_state": {"method": "r²SCAN", "program": "dft", "energy_above_hull_meV_per_atom": 33, "magnetic_order": "antiferromagnetic", "kind_of_order_is_decided_in_this_method": false}, "notes_on_the_results": {"notes": ["With 2% less and more volume (steps of 0.02 in ln V), and the shape and atoms relaxed, in the same magnetic order, the pressure changes by +2.31 and −2.08 GPa, which is a bulk modulus of 110 GPa. Each 1% of volume changes a by 0.37% and c by 0.25%.", "The integral of the spin density's size, which is 0.28 μB per atom, changes by −25.31% when squeezed and by +23.22% when stretched, so d ln m/d ln V is 12.13.", "The remaining notes are on the crystal's structure and ground state.", "The magnetic order is undecided, since the lowest states are too close to rank with confidence. Only some starts reach its moments, and DFT often gives such a metal moments that the real one lacks, so this one's may not be real."]}, "run_times": {"this_property": ["r²SCAN relaxation in a fixed cell, 9 runs (8 atoms, 576 k-points, spin-polarised, 1 step): 6 to 19 s each on 16 vCPUs, summing to 95 s."]}}